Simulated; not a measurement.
{"material": "amorphous Hf₇₉Zr₁₄Ta₇ oxide", "family": "amorphous high-κ oxides", "design": {"base": "Hf", "second": "Zr", "second_percent": 14, "third": "Ta", "third_percent": 7, "fourth": null, "fourth_percent": 0, "nitrogen": 0}, "nominal_atomic_percent": {"Hf": 26.03, "O": 67.05, "Ta": 2.31, "Zr": 4.61}, "method": "One cell of this glass, which learned potentials quenched from the melt and DFT then relaxed. One cell's values scatter about the glass's. Springs kept the hot anions from pairing. So fast a quench leaves more disorder than a real glass has, and the composition may really crystallise or unmix. VASP then calculated the cells in r²SCAN+rVV10 at one k-point, without spin. A cell counts as relaxed if no force is over 0.15 eV/Å. A learned potential proposes how the ions follow a strain or a field, and directions in which it slides are pinned. That can leave one cell's modulus a fifth too high. The moduli are Voigt's averages, an upper bound. Neighbours are counted within 1.32 times the cation's usual distance to its three nearest anions, and their means are over the cations. The mean bond length averages each kind of bond's median. The formation energy is from the elements' crystals and molecules, whose runs had their own cutoff and k-meshes, with no correction. The electrons' responses are plain r²SCAN's. The spectrum is of independent electrons on a finer mesh, with the empty bands raised by HSE06's shift. Tauc's line is fitted where α is 30,000 to 200,000 per cm, and no gap is given where it ends well below the cells' lowest transitions. The index is at 633 nm, from ε∞ in a finite field, with that spectrum's dispersion.", "check_against_measurements": {"summary": "Against measurements on dense films and bulk glasses of oxides and oxynitrides, this method's mean error, and its root-mean-square error in a change, were: density 1% low and 5% (45 cases); Young's modulus 18% low and 21% (29 cases); index 1% high and 3% (34 cases); dielectric constant κ 3% low and 37% (76 cases); Tauc gap 13% low and 23% (31 cases, and 1 with no value). Over amorphous materials of all sorts, they were 1% high and 2% for 50 bond lengths, and 1% high and 13% for 53 coordination numbers. No formation energy or thermal conductivity was compared.", "properties": {"density": {"bar": "met", "least_change_taken_as_resolved": "12%"}, "Young's modulus": {"bar": "missed, with an error in a change of 21% (23% among films), against a bar of 11% and 64% for predicting no change", "least_change_taken_as_resolved": "26%"}, "refractive index": {"bar": "missed, with an error in a change of 4.1% among films, against a bar of 3.5% and 19% for predicting no change", "least_change_taken_as_resolved": "7%"}, "dielectric constant κ": {"bar": "missed, with an error in a change of 37% (45% among films), against a bar of 15% and 90% for predicting no change", "least_change_taken_as_resolved": "57%"}, "Tauc gap": {"bar": "missed, with an error in a change of 23%, against a bar of 9% and 39% for predicting no change", "least_change_taken_as_resolved": "26%"}, "mean bond length": {"bar": "missed, with an error in a change of 2.7% among films, against a bar of 2% and 22% for predicting no change", "least_change_taken_as_resolved": "4%"}, "mean coordination number": {"bar": "missed, with an error in a change of 13% (15% among films), against a bar of 10% and 69% for predicting no change", "least_change_taken_as_resolved": "17%"}}}, "atoms_in_the_cell": {"Hf": 26, "O": 67, "Ta": 2, "Zr": 5}, "density_g_per_cm3": 8.895, "youngs_modulus_gpa": 164.008, "mean_coordination": 6.424, "mean_bond_length_angstrom": 2.103, "formation_energy_ev_per_atom": -3.683, "static_dielectric_constant": 19.371, "refractive_index": 2.126, "tauc_gap_ev": 5.348, "bulk_modulus_gpa": 155.167, "shear_modulus_gpa": 61.944, "electronic_dielectric_constant": 4.382, "hse06_gap_between_levels_at_gamma_ev": 5.268, "failures": [], "structure_from_the_learned_potential": {"cubic_cell_side_angstrom": 10.706, "positions_angstrom": {"Hf": [[4.59, 6.825, 3.431], [5.987, 6.21, 0.147], [7.124, 3.091, 0.429], [9.019, 6.055, 9.897], [8.875, 7.629, 6.516], [1.975, 6.869, 7.101], [6.427, 1.028, 3.438], [4.013, 8.493, 9.252], [10.046, 3.019, 9.36], [5.3, 6.297, 6.381], [2.251, 1.152, 3.609], [7.299, 8.782, 1.856], [4.479, 3.229, 2.216], [1.522, 8.705, 4.032], [1.887, 2.099, 0.475], [7.375, 4.236, 4.135], [2.831, 3.823, 6.847], [1.385, 8.003, 0.679], [4.851, 0.995, 8.614], [8.021, 0.725, 6.928], [9.723, 6.787, 3.502], [6.696, 3.598, 7.833], [10.595, 8.908, 8.895], [2.11, 4.853, 3.999], [9.802, 3.707, 2.36], [4.171, 10.644, 1.153]], "O": [[9.291, 6.015, 5.346], [10.589, 7.139, 10.282], [4.173, 1.307, 2.94], [6.033, 2.494, 9.494], [1.164, 10.309, 8.122], [0.405, 1.405, 9.963], [4.919, 7.945, 5.068], [9.658, 4.902, 8.334], [5.936, 7.739, 9.428], [7.963, 1.044, 4.874], [5.82, 10.033, 2.302], [5.844, 1.808, 1.334], [2.325, 5.15, 8.338], [8.263, 8.228, 3.456], [4.103, 6.274, 10.162], [5.917, 4.523, 1.314], [6.546, 10.475, 7.948], [6.004, 5.721, 4.439], [8.742, 2.531, 7.753], [0.682, 2.895, 7.449], [3.503, 1.163, 10.305], [2.4, 0.479, 5.625], [3.157, 9.808, 3.681], [3.986, 9.973, 7.77], [7.817, 7.134, 0.517], [1.015, 5.141, 5.984], [2.274, 3.003, 2.469], [7.094, 4.909, 9.623], [10.64, 1.99, 1.739], [9.239, 4.267, 0.317], [8.619, 1.858, 10.402], [8.455, 5.396, 2.803], [7.655, 4.195, 6.131], [3.991, 7.289, 7.57], [10.342, 8.331, 4.876], [0.076, 7.561, 7.356], [1.917, 6.087, 0.928], [4.933, 4.433, 7.297], [8.048, 9.83, 0.295], [5.821, 2.993, 3.847], [5.273, 10.126, 10.101], [3.258, 8.872, 0.554], [3.187, 2.017, 7.691], [7.956, 2.867, 2.407], [8.682, 7.775, 8.653], [0.352, 7.99, 2.405], [0.551, 10.588, 3.696], [1.988, 7.939, 9.123], [3.334, 5.571, 5.65], [3.887, 4.964, 3.024], [1.043, 3.841, 10.281], [2.55, 7.007, 3.518], [8.47, 10.677, 2.543], [10.305, 0.72, 6.118], [8.34, 9.494, 6.056], [2.171, 0.457, 1.636], [7.06, 6.904, 6.876], [2.259, 8.414, 5.865], [3.52, 3.624, 0.313], [6.17, 1.899, 7.038], [0.183, 9.617, 0.118], [5.627, 7.41, 1.837], [0.36, 5.207, 3.062], [5.482, 0.124, 4.953], [2.34, 3.027, 4.999], [9.102, 10.289, 8.532], [9.54, 3.451, 4.429]], "Ta": [[2.6, 5.072, 10.272], [1.229, 1.015, 7.005]], "Zr": [[7.3, 9.25, 9.262], [4.082, 9.716, 5.67], [9.676, 0.456, 0.698], [9.855, 4.143, 6.3], [9.354, 10.23, 4.36]]}}, "structure_relaxed_by_dft": {"cubic_cell_side_angstrom": 10.683, "positions_angstrom": {"Hf": [[4.57, 6.809, 3.424], [5.973, 6.198, 0.148], [7.1, 3.081, 0.43], [8.995, 6.048, 9.858], [8.867, 7.612, 6.49], [1.972, 6.848, 7.084], [6.402, 1.03, 3.433], [4.01, 8.472, 9.238], [10.023, 3.009, 9.331], [5.295, 6.283, 6.364], [2.243, 1.154, 3.612], [7.276, 8.758, 1.854], [4.469, 3.226, 2.219], [1.513, 8.693, 4.029], [1.881, 2.091, 0.471], [7.364, 4.233, 4.115], [2.868, 3.818, 6.823], [1.39, 7.986, 0.675], [4.844, 0.995, 8.605], [7.99, 0.722, 6.913], [9.697, 6.777, 3.48], [6.699, 3.6, 7.826], [10.576, 8.888, 8.87], [2.092, 4.841, 3.981], [9.78, 3.703, 2.334], [4.164, 10.618, 1.167]], "O": [[9.262, 5.993, 5.318], [10.578, 7.106, 10.256], [4.167, 1.304, 2.935], [6.017, 2.486, 9.484], [1.163, 10.27, 8.09], [0.41, 1.396, 9.925], [4.905, 7.924, 5.056], [9.62, 4.897, 8.296], [5.929, 7.714, 9.394], [7.933, 1.052, 4.866], [5.806, 10.007, 2.313], [5.835, 1.791, 1.34], [2.326, 5.132, 8.307], [8.239, 8.219, 3.456], [4.097, 6.262, 10.135], [5.9, 4.511, 1.316], [6.513, 10.434, 7.913], [5.99, 5.71, 4.427], [8.709, 2.522, 7.746], [0.67, 2.9, 7.443], [3.5, 1.158, 10.287], [2.395, 0.465, 5.613], [3.151, 9.786, 3.664], [3.964, 9.958, 7.772], [7.803, 7.127, 0.511], [1.021, 5.144, 5.948], [2.27, 3.005, 2.474], [7.075, 4.892, 9.603], [10.629, 1.989, 1.719], [9.221, 4.265, 0.31], [8.601, 1.86, 10.382], [8.43, 5.386, 2.776], [7.638, 4.179, 6.116], [3.988, 7.283, 7.546], [10.315, 8.307, 4.867], [0.08, 7.545, 7.329], [1.926, 6.075, 0.945], [4.928, 4.422, 7.288], [8.033, 9.806, 0.296], [5.805, 2.992, 3.842], [5.277, 10.096, 10.088], [3.267, 8.84, 0.56], [3.178, 2.005, 7.674], [7.936, 2.863, 2.407], [8.677, 7.762, 8.628], [0.351, 7.975, 2.398], [0.55, 10.575, 3.691], [1.983, 7.91, 9.109], [3.343, 5.554, 5.634], [3.882, 4.951, 3.037], [1.032, 3.837, 10.26], [2.527, 6.98, 3.527], [8.451, 10.661, 2.535], [10.276, 0.734, 6.102], [8.327, 9.481, 6.051], [2.171, 0.457, 1.636], [7.059, 6.872, 6.874], [2.247, 8.398, 5.855], [3.509, 3.62, 0.309], [6.15, 1.9, 7.041], [0.185, 9.587, 0.113], [5.615, 7.39, 1.834], [0.35, 5.199, 3.034], [5.455, 0.134, 4.963], [2.324, 3.003, 5.001], [9.076, 10.28, 8.517], [9.527, 3.447, 4.404]], "Ta": [[2.583, 5.064, 10.245], [1.236, 1.024, 6.996]], "Zr": [[7.281, 9.233, 9.238], [4.071, 9.684, 5.68], [9.648, 0.444, 0.69], [9.835, 4.129, 6.276], [9.332, 10.224, 4.355]]}}, "run_times": ["melt and quench on the learned potential PET-MAD-S 1.6 (with VASP's single points, to correct its pressure), 6 runs (97 to 101 atoms): 7,517 to 10,479 s each on 4 vCPUs (AMD EPYC).", "r²SCAN+rVV10 relaxation in VASP, 6 runs (97 to 101 atoms): 245 to 722 s each on 16 vCPUs (AMD EPYC, Intel Xeon).", "r²SCAN response to a field in VASP, 4 runs (97 to 100 atoms): 1,256 to 1,735 s each on 16 vCPUs (AMD EPYC, Intel Xeon).", "r²SCAN+rVV10 force constants in VASP, 4 runs (97 to 100 atoms): 619 to 984 s each on 16 vCPUs (AMD EPYC, Intel Xeon).", "r²SCAN+rVV10 elastic constants in VASP, 6 runs (97 to 101 atoms): 954 to 3,969 s each on 16 vCPUs (AMD EPYC).", "HSE06 levels in VASP, 4 runs (97 to 100 atoms): 184 to 336 s each on 16 vCPUs (AMD EPYC, Intel Xeon).", "r²SCAN optical spectrum in VASP, 4 runs (97 to 100 atoms): 634 to 1,009 s each on 16 vCPUs (AMD EPYC, Intel Xeon)."]}